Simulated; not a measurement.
{"formula": "Ba2ScTaS6", "space_group": "P2_1/c", "property": "refractive index and optical absorption", "method": {"name": "r²SCAN by independent particles, moved to HSE06's gap, without excitons, local fields, phonons or spin–orbit coupling", "program": "dft", "known_error": "In our tests on 54 crystals with direct gaps over 1.2 eV, it missed the refractive index measured below the gap by 3% on average, while Abbe numbers were about a quarter too high, and absorption near the edge was often only half the measured."}, "notes": ["The onsets share the error of HSE06's gap. In our tests on 150 semiconductors to which it gave 1 to 4 eV, HSE06 missed the measured gap by 0.3 eV on average, and was up to about 1 eV too narrow in ionic ones."], "caution": "Some of these results are doubtful; see the notes after them.", "structure": {"cell": {"a": 6.964, "b": 6.979, "c": 12.07, "beta": 125.14}, "sites": [["Ba", "4e", 0.2567, 0.0372, 0.7497], ["Sc", "2a", 0, 0, 0], ["Ta", "2d", 0.5, 0, 0.5], ["S", "4e", 0.2014, 0.0016, 0.2559], ["S", "4e", 0.2531, 0.712, 0.0289], ["S", "4e", 0.3163, 0.2224, 0.0278]], "relaxed_in": "r²SCAN", "starting_structure": "a calculated one from the Open Quantum Materials Database"}, "values": {"refractive_index_at_long_wavelengths": 2.94, "electronic_permittivity": 8.64, "refractive_index_at_589_nm": 3.82, "refractive_index_at_589_nm_by_polarisation": {"nearly perpendicular to the ab plane": 3.79, "along b": 3.8, "at 6° from a": 3.87}, "birefringence_at_long_wavelengths": 0.014, "birefringence_at_589_nm": 0.08, "abbe_number": null, "onset_of_direct_absorption_at_1_per_μm_eV": 1.66, "onset_above_band_gap_eV": 0.08, "onset_of_direct_absorption_at_10_per_μm_eV": 1.95, "direct_absorption_at_589_nm_per_μm": 21, "efficiency_of_an_ideal_solar_cell_0.5_μm_thick_by_direct_absorption_percent": 28.2}, "ground_state": {"method": "r²SCAN", "program": "dft", "energy_above_hull_meV_per_atom": 19, "magnetic_order": "none"}, "notes_on_the_results": {"notes": ["Every transition is moved up by 0.47 eV, which makes the least direct gap 1.58 eV, as in HSE06. That is also its band gap.", "The transition across r²SCAN's least direct gap, at Γ, is weak: its Kane energy 2|p|²/m is 0.20 eV, as a mean over polarisations. That is summed over the 2 transitions within about 0.03 eV of the lowest. The first transition at that point whose mean Kane energy is 1 eV or more lies 0.08 eV higher.", "The polarisations' onsets lie close together: their spread, from where one reaches 1 per μm to where all do, is 0.04 eV.", "Up to 9 eV, the mean ε₂, smoothed, has peaks of 10 at 3.1 eV, 7.6 at 4.1 eV, 6.8 at 6.4 eV and 7.9 at 7.2 eV.", "Light of 589 nm lies above the direct gap, so the index there is the real part of a complex one, which we haven't tested and which can change fast with the wavelength. The mean index doesn't rise from 656 nm to 486, where it is 3.77 and 3.31, so it has no Abbe number.", "Sunlight (AM1.5G) offers 26.3 mA/cm² above the band gap of 1.58 eV, of which a film 500 nm thick on a mirror, with no reflection at its front, absorbs 24.0. With only the radiative loss of a perfect absorber with that gap, a film's efficiency would be 28.2%.", "Spin–orbit coupling, which is left out, narrows the least direct gap by 0.10 eV, and may move the onsets by as much.", "The remaining notes are on the crystal's structure and ground state.", "At its size, the gap in r²SCAN is typically 20 to 40% too narrow, by our tests, and can be under half the real one."]}, "run_times": {"this_property": ["HSE06 single point with band energies (20 atoms, 36 k-points, bands at 7 k-points): 39 s on 32 vCPUs (AMD EPYC).", "r²SCAN single point with independent-particle optics, 2 runs (20 atoms, 36 k-points): 44 s (1 k-point for the optics, 70 empty bands) and 19 min (128 empty bands) on 4 vCPUs (AMD EPYC).", "Together these used 1.7 vCPU-hours."]}}